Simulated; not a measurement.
{"formula": "Y6Bi2SbSe3", "space_group": "C2/m", "property": "Mössbauer parameters", "of": {"nucleus": "121Sb"}, "method": {"name": "r²SCAN+rVV10", "program": "dft", "known_error": "In our tests its isomer shifts missed 16 measured ones by 0.5 mm/s on average, and its quadrupole couplings missed 83 measured ones of various elements, three of them Sb's, by 10% in the median."}, "notes": ["The parameters are for atoms at rest. Velocities are for the γ ray of 37.13 keV. The coupling is eQVzz, for the ground level's tabulated quadrupole moment Q of −543 mb (Stone, IAEA, INDC(NDS)-0833, 2021).", "The isomer shift is against InSb, from the density at the nucleus by a straight line that is fitted to the measured shifts of 16 sites. In our tests that line put InSb itself at +0.47 mm/s, and not at zero. How well it ranks similar crystals hasn't been tested.", "Spin–orbit coupling is left out, which can move the gradients at and beside Bi and Sb. In our tests it moved some heavy elements' by next to nothing, and Bi's in Bi₂Se₃ by over half."], "values": {"sites": {"Sb": {"isomer_shift_mm_per_s": 1.69, "quadrupole_coupling_mm_per_s": -1.13, "Vzz_1e21_V_per_m2": 2.57, "asymmetry": 0.06, "Vzz_axis": "at 51° to its shortest bond (to Y)"}}}, "structure": {"cell": {"a": 18.486, "b": 4.247, "c": 8.482, "beta": 103.09}, "sites": [["Y", "4i", 0.1621, 0, 0.5943], ["Y", "4i", 0.1684, 0, 0.0721], ["Y", "4i", 0.4958, 0, 0.2541], ["Bi", "4i", 0.3331, 0, 0.6658], ["Sb", "2a", 0, 0, 0], ["Se", "2c", 0, 0, 0.5], ["Se", "4i", 0.3326, 0, 0.1658]], "relaxed_in": "r²SCAN+rVV10", "starting_structure": "a calculated one from the Alexandria database"}, "ground_state": {"method": "r²SCAN+rVV10", "program": "dft", "energy_above_hull_meV_per_atom": 19, "magnetic_order": "none"}, "notes_on_the_results": {"notes": ["By Löwdin's projections, Sb's valence shell holds 1.50 s and 4.00 p electrons, of which the p orbital along the axis of Vzz holds 1.33 electrons, and the two across it 1.33 each on average. These counts move charge from anions to cations, so they compare only between sites with like neighbours, and to about 0.03 electron. In our tests an imbalance of under 0.2 electron followed the gradient poorly. In a few test crystals an s electron was worth about −19 mm/s of shift, and a p electron +1."]}, "run_times": {"this_property": ["r²SCAN+rVV10 single point with electric field gradients, 2 runs (12 atoms): 15 s (288 k-points) and 33 s (648 k-points) on 16 vCPUs (AMD EPYC).", "r²SCAN+rVV10 single point (12 atoms, 288 k-points): 22 s on 16 vCPUs (AMD EPYC).", "Together these used 19 vCPU-minutes."]}}